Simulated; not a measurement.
{"series": "Competing phases: rutile TiO₂ with n times 1 Ba for Ti and 2 Ta for Ti, in the lowest arrangement found, stress-free", "what_changes": "the share", "about": "These values are gathered from the members' own records, and the series may have further members that aren't given here. A pair of members is compared in the methods that have both. The methods disagree on it if two put it in opposite orders, each by more than any stated margin, and it's otherwise too close to tell if one is within that margin. Signs are counted likewise. A percentage is null where the mean size is within the margin. Agreement between methods doesn't show that they're right.", "quantities": [{"quantity": "the anatase phase's energy over the rutile one's, in meV per formula unit", "methods_and_checks": [{"for": ["n = 0"], "about": "DFT in VASP at 0 K, in small ordered cells, from structures that the learned potential PET-MAD proposed. Each functional has its own relaxations, but for HSE06, which is on the r²SCAN+rVV10 structures. Of the checks against measurements that bear on such cells, r²SCAN+rVV10 passed none and missed 1, as the members' records say. Every method here puts undoped anatase, brookite and α-PbO₂-type TiO₂ below rutile, though all three are measured to lie above it."}, {"for": ["n = 1 in 16 formula units, Ti₁₃BaTa₂O₃₂", "n = 1 in 8 formula units, Ti₅BaTa₂O₁₆"], "about": "DFT in VASP at 0 K, in small ordered cells, from structures that the learned potential PET-MAD proposed. Each functional has its own relaxations, but for HSE06, which is on the r²SCAN+rVV10 structures. Of the checks against measurements that bear on such cells, r²SCAN+rVV10 passed none and missed 1, as the members' records say. A doped cell is one arrangement in one shape of cell, either of which can decide the sign of a change. Every method here puts undoped anatase, brookite and α-PbO₂-type TiO₂ below rutile, though all three are measured to lie above it."}], "members": [{"member": "n = 0", "r²SCAN+rVV10": -4.3, "PBEsol": -62.8, "LDA": -34.6, "HSE06": -91.3}, {"member": "n = 1 in 16 formula units, Ti₁₃BaTa₂O₃₂", "note": "As the cell repeats, its added Ta and Ba atoms form endless rows of sites under 4.7 Å apart. The rutile cell is partly rebuilt, since its framework has 1 bond that the ideal phase lacks. ", "r²SCAN+rVV10": -53.1, "PBEsol": -103.3, "LDA": -73.5, "HSE06": -148.6}, {"member": "n = 1 in 8 formula units, Ti₅BaTa₂O₁₆", "note": "As the cell repeats, its added Ta and Ba atoms form endless rows of sites under 4.7 Å apart, with the arrangement that is lowest in r²SCAN+rVV10 and the LDA. As the cell repeats, its added Ta and Ba atoms form an endless network of sites under 4.7 Å apart, with the arrangement that is lowest in PBEsol. The rutile cell ends in another form in PBEsol than in r²SCAN+rVV10 and the LDA, so their values are for different structures, in which some distances differ by about 1.0 Å or more, even at one volume. From some starts the learned potential relaxed the rutile cell into another structure, which it put about 47 meV per formula unit lower, so that cell is probably only metastable. The rutile cell is partly rebuilt, since in r²SCAN+rVV10 and the LDA its framework has 3 bonds that the ideal phase lacks. The rutile cell is partly rebuilt, since in PBEsol its framework has 2 bonds that the ideal phase lacks. The functionals end in different forms of the rutile cell, whose framework's bonds number 47 in r²SCAN+rVV10, 45 in PBEsol and 48 in the LDA. HSE06's energy for the rutile cell isn't for the form that r²SCAN+rVV10 kept, but for another of that functional's relaxed forms, which HSE06 puts 8 meV per formula unit lower.", "r²SCAN+rVV10": -135.9, "PBEsol": -121.1, "LDA": -144.8, "HSE06": -143.2}], "agreement": {"margin": 1.5, "all methods": {"on_each_member's_sign": {"agree": 3, "disagree": 0}, "on_each_pair's_order": {"agree": 2, "disagree": 1}}, "PBEsol against r²SCAN+rVV10": {"on_each_member's_sign": {"agree": 3, "disagree": 0}, "on_each_pair's_order": {"agree": 3, "disagree": 0}, "mean_difference": -31.3, "mean_absolute_difference_as_percent_of_the_mean_size": 63.9, "mean_absolute_difference_in_changes_between_members_as_percent_of_their_mean_size": 55.7}, "LDA against r²SCAN+rVV10": {"on_each_member's_sign": {"agree": 3, "disagree": 0}, "on_each_pair's_order": {"agree": 3, "disagree": 0}, "mean_difference": -19.9, "mean_absolute_difference_as_percent_of_the_mean_size": 30.8, "mean_absolute_difference_in_changes_between_members_as_percent_of_their_mean_size": 16.3}, "HSE06 against r²SCAN+rVV10": {"on_each_member's_sign": {"agree": 3, "disagree": 0}, "on_each_pair's_order": {"agree": 2, "disagree": 1}, "mean_difference": -63.3, "mean_absolute_difference_as_percent_of_the_mean_size": 98.2, "mean_absolute_difference_in_changes_between_members_as_percent_of_their_mean_size": 67.0}}}, {"quantity": "the α-PbO₂-type phase's energy over the rutile one's, in meV per formula unit", "methods_and_checks": [{"for": ["n = 0"], "about": "DFT in VASP at 0 K, in small ordered cells, from structures that the learned potential PET-MAD proposed. Each functional has its own relaxations, but for HSE06, which is on the r²SCAN+rVV10 structures. Of the checks against measurements that bear on such cells, r²SCAN+rVV10 passed none and missed 1, as the members' records say. Every method here puts undoped anatase, brookite and α-PbO₂-type TiO₂ below rutile, though all three are measured to lie above it."}, {"for": ["n = 1 in 16 formula units, Ti₁₃BaTa₂O₃₂", "n = 1 in 8 formula units, Ti₅BaTa₂O₁₆"], "about": "DFT in VASP at 0 K, in small ordered cells, from structures that the learned potential PET-MAD proposed. Each functional has its own relaxations, but for HSE06, which is on the r²SCAN+rVV10 structures. Of the checks against measurements that bear on such cells, r²SCAN+rVV10 passed none and missed 1, as the members' records say. A doped cell is one arrangement in one shape of cell, either of which can decide the sign of a change. Every method here puts undoped anatase, brookite and α-PbO₂-type TiO₂ below rutile, though all three are measured to lie above it."}], "members": [{"member": "n = 0", "r²SCAN+rVV10": -26.6, "PBEsol": -22.4, "LDA": -28.5, "HSE06": -6.2}, {"member": "n = 1 in 16 formula units, Ti₁₃BaTa₂O₃₂", "note": "As the cell repeats, its added Ta and Ba atoms form endless rows of sites under 4.7 Å apart. The rutile cell is partly rebuilt, since its framework has 1 bond that the ideal phase lacks. The α-PbO₂-type cell is partly rebuilt, since its framework has 4 bonds that the ideal phase lacks.", "r²SCAN+rVV10": -93.6, "PBEsol": -79.6, "LDA": -106.6, "HSE06": -63.9}, {"member": "n = 1 in 8 formula units, Ti₅BaTa₂O₁₆", "note": "As the cell repeats, its added Ta and Ba atoms form endless rows of sites under 4.7 Å apart, with the arrangement that is lowest in r²SCAN+rVV10 and the LDA. As the cell repeats, its added Ta and Ba atoms form an endless network of sites under 4.7 Å apart, with the arrangement that is lowest in PBEsol. The rutile cell ends in another form in PBEsol than in r²SCAN+rVV10 and the LDA, so their values are for different structures, in which some distances differ by about 1.0 Å or more, even at one volume. From some starts the learned potential relaxed the rutile cell into another structure, which it put about 47 meV per formula unit lower, so that cell is probably only metastable. The rutile cell is partly rebuilt, since in r²SCAN+rVV10 and the LDA its framework has 3 bonds that the ideal phase lacks. The rutile cell is partly rebuilt, since in PBEsol its framework has 2 bonds that the ideal phase lacks. The functionals end in different forms of the rutile cell, whose framework's bonds number 47 in r²SCAN+rVV10, 45 in PBEsol and 48 in the LDA. The α-PbO₂-type cell is partly rebuilt, since its framework has 4 bonds that the ideal phase lacks. HSE06's energy for the rutile cell isn't for the form that r²SCAN+rVV10 kept, but for another of that functional's relaxed forms, which HSE06 puts 8 meV per formula unit lower.", "r²SCAN+rVV10": -123.1, "PBEsol": -78.8, "LDA": -128.5, "HSE06": -48.8}], "agreement": {"margin": 1.5, "all methods": {"on_each_member's_sign": {"agree": 3, "disagree": 0}, "on_each_pair's_order": {"agree": 2, "disagree": 1}}, "PBEsol against r²SCAN+rVV10": {"on_each_member's_sign": {"agree": 3, "disagree": 0}, "on_each_pair's_order": {"agree": 2, "disagree": 0, "too_close_to_tell": 1}, "mean_difference": 20.8, "mean_absolute_difference_as_percent_of_the_mean_size": 25.7, "mean_absolute_difference_in_changes_between_members_as_percent_of_their_mean_size": 41.6}, "LDA against r²SCAN+rVV10": {"on_each_member's_sign": {"agree": 3, "disagree": 0}, "on_each_pair's_order": {"agree": 3, "disagree": 0}, "mean_difference": -6.77, "mean_absolute_difference_as_percent_of_the_mean_size": 8.3, "mean_absolute_difference_in_changes_between_members_as_percent_of_their_mean_size": 11.5}, "HSE06 against r²SCAN+rVV10": {"on_each_member's_sign": {"agree": 3, "disagree": 0}, "on_each_pair's_order": {"agree": 2, "disagree": 1}, "mean_difference": 41.5, "mean_absolute_difference_as_percent_of_the_mean_size": 51.1, "mean_absolute_difference_in_changes_between_members_as_percent_of_their_mean_size": 55.9}}}]}